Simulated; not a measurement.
{"formula": "FePd3Zn2", "space_group": "P4/mmm", "property": "magnetocrystalline anisotropy and orbital moments", "method": {"name": "r²SCAN with spin–orbit coupling, in the projected form, by second variation, summed by tetrahedra", "program": "dft", "known_error": "On 20 ferromagnetic metals in our tests, given their measured structures and orders, it had the measured easy direction for 16 and the anisotropy constant within a factor of two for 10, but another order can reverse its sign. r²SCAN has no unique form for spins that can tilt. On 60 random magnets with small cells, in the DFT code but with smearing, older PAW data and coarser k-meshes, the spin–orbit part in its multicollinear form, which we trust less, differed from the projected form's by a median of 21%, and had the other sign for 6. In the projected form, second variation came within 10% of self-consistent runs for 56 of the 58 of those that had both."}, "notes": ["These values belong to the calculated collinear order, which may well not be the real one, and another order would have others.", "The anisotropy is for 0 K, and includes the dipolar energy. We haven't tested the orbital moments against measurements.", "An element's sites are numbered as they come in the structure.", "The remaining notes are on the crystal's structure and ground state.", "r²SCAN puts the magnetic metals Cr, Fe and Co too low in energy beside many of their compounds, so one that has been made can seem unstable, most of all where that element is among its competing phases.", "r²SCAN can give a metal moments that are too large, or that the real one lacks, and can choose the wrong order."], "caution": "Some of these results are doubtful; see the notes after them.", "values": {"anisotropy_constant_MJ_per_m3": -0.55, "anisotropy_energy_meV_per_magnetic_atom": -0.29, "easy_plane_at_right_angles_to": "c", "direction_is_clear_of_the_k_point_error": true, "orbital_moments_μB": {"spins along c": {"Fe": 0.079, "Pd2": 0.019}, "spins along a": {"Fe": 0.049, "Pd2": 0.02}}}, "structure": {"cell": {"a": 2.833, "c": 10.378}, "sites": [["Fe", "1a", 0, 0, 0], ["Pd", "1d", 0.5, 0.5, 0.5], ["Pd", "2h", 0.5, 0.5, 0.1689], ["Zn", "2g", 0, 0, 0.3345]], "relaxed_in": "r²SCAN", "starting_structure": "a calculated one from the Alexandria database"}, "ground_state": {"method": "r²SCAN", "program": "dft", "energy_above_hull_meV_per_atom": 22, "magnetic_order": "antiferromagnetic", "kind_of_order_is_decided_in_this_method": false}, "notes_on_the_results": {"notes": ["In the calculated order, spins are parallel out to 10.21 Å, and opposed in all of the Fe–Fe pairs at 10.38 Å and in all at 10.76 Å. The real crystal's pattern can be another.", "Spin–orbit coupling is added to the collinear state by second variation. In r²SCAN the spin moments within atomic spheres are Fe ±3.36, Pd2 ±0.19 μB.", "The spins lie in the plane at right angles to c. Along c they cost 0.288 meV per magnetic atom more, so K = −0.55 MJ/m³, to within about 0.02 from the k-points and how they are summed.", "In meV per magnetic atom, the energy along a less that along c is made of −0.110 from spin–orbit coupling in second variation with smearing, −0.001 from removing the smearing and −0.177 from the dipolar fields between the atoms (without a sample's shape). Half the change in each element's spin–orbit energy is Fe +0.371, Pd −0.488, Zn +0.010. That splits what two elements cause together equally between them, and would add up to the first part if second order were exact.", "Orbital moments are means over a site's atoms, projected on orthogonalised (Löwdin) atomic orbitals, in second variation, and positive where parallel to the atom's spin.", "The elements' parts nearly cancel, so second variation may be far off a self-consistent result.", "The dipolar part is summed over the spin density of the run without spin–orbit coupling. It leaves out each atom's field on itself, taking an atom to be all the points that lie nearest to it. With touching spheres as the atoms, it would be −0.176 meV per magnetic atom, in place of −0.177.", "In its projected form, r²SCAN sees the spin density only along the direction that is being tested, so a tilt of the spins away from that direction has no exchange field.", "The finest k-mesh has 6,534 points. The directions' energies are summed on it by tetrahedra, which have no smearing but converge more slowly with the k-mesh. The density, the spin and orbital moments and the elements' shares have a Gaussian smearing of 0.1 eV. The PAW data and the cutoff, of 561 eV, are the defaults of the DFT code.", "The remaining notes are on the crystal's structure and ground state.", "The magnetic order is undecided, since the lowest states are too close to rank with confidence."]}, "run_times": {"this_property": ["r²SCAN single point (12 atoms, 242 k-points, spin-polarised): 66 s on 4 vCPUs (Intel Xeon).", "NumPy and SciPy, dipolar sum over the spin density: 14 s on 4 vCPUs (Intel Xeon).", "r²SCAN single point with force-theorem magnetic anisotropy, continued from the converged state, 3 runs (12 atoms, 242 k-points, spin-polarised): from 3.2 min to 21 min (6,534-point k-mesh for the non-self-consistent bands) on 4 vCPUs (Intel Xeon), summing to 33 min.", "Together these used 2.3 vCPU-hours."]}}